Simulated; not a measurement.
{"formula": "LiTlS", "space_group": "P4/nmm", "property": "point defect", "of": {"defect": "interstitial H"}, "method": {"name": "r²SCAN+rVV10 supercell at one k-point, searched from several starting structures in PBEsol, corrected for its size, and set against HSE06's band edges", "program": "VASP 6.6.1, with our DFT code for the band edges and the permittivity, and pydefect 0.10.1 for the correction", "known_error": "Hydrogen's levels were 0.07 eV from measured ones on average in eight semiconductors; formation energies were 0.5 eV off for Schottky and Frenkel pairs, nearly all in halides, and a like calculation of neutral oxygen vacancies was 0.8 eV off."}, "notes": ["Charges from +1 to −1 were calculated, in a supercell of 48 atoms whose images lie 11.1 Å apart. There, at one mean-value k-point, away from Γ, VASP relaxed ten defect structures with PBEsol, and then, with r²SCAN+rVV10, the best at each charge that the defect held. A relaxation stops, often at its first step in the second functional, once it is predicted to gain under 4 meV more in the first or 8 meV in the second, and that gain is counted. One that runs out of steps may have up to 50 meV left. The size correction (after Kumagai and Oba) uses a static permittivity of 12 to 83 by axis.", "H₂ is taken as no richer than at 1000 K and 1 bar, and all else is at 0 K. Steam and hydrogen's other gaseous compounds are counted only as solids at 0 K, so in a crystal that hydrogen reduces easily the true formation energy is higher.", "The remaining notes are on the crystal's structure and ground state.", "The gap in r²SCAN+rVV10 is typically 20 to 30% too narrow, by our tests.", "With spin–orbit coupling a gap in r²SCAN+rVV10 is usually too narrow, so it needn't be nearer the real one than the gap without."], "caution": "Some of these results are doubtful; see the notes after them.", "values": {"host_band_gap_eV": 1.51, "stable_charges": [1, -1], "transition_levels": [{"charges": "+1/-1", "above_valence_band_eV": 1.4, "below_conduction_band_eV": 0.11}], "formation_energy_with_fermi_level_at_valence_band_top_eV": {"+1": 0.12, "-1": 2.93}, "formation_energy_with_fermi_level_in_mid_gap_eV": 0.87, "growth_for_these_energies": {"favours_the_defect": "most", "chemical_potentials_from_elements_at_0_K_eV": {"H": -0.71}, "in_equilibrium_with": ["H₂ gas at 1000 K and 1 bar"]}}, "structure": {"origin_choice": 2, "cell": {"a": 3.919, "c": 8.35}, "sites": [["Li", "2a", 0.75, 0.25, 0], ["Tl", "2c", 0.25, 0.25, 0.3427], ["S", "2c", 0.25, 0.25, 0.8288]], "relaxed_in": "r²SCAN+rVV10", "starting_structure": "a calculated one, made by putting other elements into a structure from the Materials Project or the Crystallography Open Database and relaxing it with the learned potential PET-OMat"}, "ground_state": {"method": "r²SCAN+rVV10", "program": "our DFT code", "energy_above_hull_meV_per_atom": 34, "magnetic_order": "none"}, "notes_on_the_results": {"notes": ["Aligned by the mean electrostatic potential, HSE06's valence-band top lies 0.24 eV below r²SCAN+rVV10's, and its conduction-band bottom 0.06 eV above r²SCAN+rVV10's, whose gap is 1.21 eV with the supercell's settings. These values leave out spin–orbit coupling, which narrows the ground state's gap by 0.15 eV. Unless it is said below, a deep level stays put while those edges move, so its depth changes by that edge's shift.", "The level (+1/−1) takes more than one electron at once (negative U), and there the charge 0 lies 0.10 eV higher by a hydrogen-like estimate.", "At a charge of +1, it has 1 S at 1.36 Å. At a charge of −1, it has 4 Tl at 2.26 to 2.29 Å.", "The level (+1/−1) lies so near the conduction-band bottom that the charge −1 may not be stable. Only its likeliest places were calculated, so a lower one may have been missed. Only the nearest neighbours are listed, so longer bonds may be left out."]}, "run_times": {"this_property": ["Our DFT code, r²SCAN single point, 2 runs (6 atoms): 5 s (64 k-points) and 7 s (294 k-points) on 4 vCPUs (Intel Xeon).", "Our DFT code, r²SCAN single point with band energies, 4 runs (6 atoms): from 5 s (64 k-points, bands at 20 k-points) to 8 s (64 k-points, bands at 64 k-points) on 4 vCPUs (Intel Xeon), summing to 24 s.", "Our DFT code, HSE06 single point with band energies (6 atoms, 128 k-points, bands at 4 k-points): 35 s on 16 vCPUs (Intel Xeon).", "Our DFT code, r²SCAN DFPT Γ-point phonons, permittivity and Born charges with their ground state (6 atoms, 128 k-points, further k-points of its own for the field's response): 31 s on 16 vCPUs (Intel Xeon).", "Our DFT code, r²SCAN DFPT Γ-point phonons with their ground state (6 atoms, 432 k-points): 33 s on 16 vCPUs (Intel Xeon).", "pydefect, finite-size charge corrections, 10 runs: 2 to 3 s each on 4 vCPUs (AMD EPYC), summing to 27 s.", "Its runs, timed or not, include those on the perfect crystal, and any on an element, but not those behind its hull of competing phases."]}}